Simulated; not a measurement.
{"formula": "CaYRh4", "space_group": "F-43m", "property": "electric field gradients and quadrupole couplings", "method": {"name": "r²SCAN", "program": "dft", "known_error": "In our tests on 74 crystals, 83 quadrupole couplings of various elements lay typically 10% from the measured ones, and within 25% four times in five, though small ones can be far off."}, "notes": ["The gradients are for atoms at rest. Vzz is the tensor's principal value of largest size."], "values": {"sites": {"Ca": {"Vzz_1e21_V_per_m2": 0.0}, "Y": {"Vzz_1e21_V_per_m2": 0.0}, "Rh": {"Vzz_1e21_V_per_m2": -3.24, "asymmetry": 0.0, "Vzz_axis": "along ⟨111⟩"}}}, "structure": {"cell": {"a": 7.496}, "sites": [["Ca", "4a", 0, 0, 0], ["Y", "4c", 0.25, 0.25, 0.25], ["Rh", "16e", 0.625, 0.625, 0.625]], "relaxed_in": "r²SCAN", "starting_structure": "a calculated one, made by putting other elements into a structure from the Materials Project or the Crystallography Open Database and relaxing it with the learned potential PET-OMat"}, "ground_state": {"method": "r²SCAN", "program": "dft", "energy_above_hull_meV_per_atom": 0, "magnetic_order": "none"}, "notes_on_the_results": {"notes": ["Among the atoms of Rh, Vzz lies along 4 different directions.", "By Löwdin's projections, Rh's d orbitals hold 8.33 electrons, and dxy + dx²−y² − (dxz + dyz)/2 − dz² is +0.26, with z along the axis of Vzz. These counts move charge from anions to cations, so they compare only between sites with like neighbours, and to about 0.03 electron. A positive imbalance makes Vzz more positive, but uneven p orbitals, which aren't counted, often outweigh it."]}, "run_times": {"this_property": ["r²SCAN single point with electric field gradients, 2 runs (6 atoms): 13 s (12×12×12 k-mesh) and 25 s (16×16×16 k-mesh) on 4 vCPUs (AMD EPYC).", "r²SCAN single point (6 atoms, 1,024 k-points): 11 s on 4 vCPUs (AMD EPYC).", "Together these used 3.3 vCPU-minutes."]}}